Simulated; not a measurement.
{"formula": "NiCo(PO4)2", "space_group": "P2_1/m", "property": "effective masses", "method": {"name": "r²SCAN+U without spin–orbit coupling or phonons, as the bare bands' conductivity masses, averaged over each edge's carriers at 300 K", "program": "The DFT code and BoltzTraP2 26.3.1"}, "notes": ["A carrier's mass is the harmonic mean over directions.", "The distance to the next band is the least at one k-point, among the states within 0.1 eV of the edge.", "The moments are held in their order, which a real crystal may have lost at 300 K. Another order, even of nearly the same energy, can halve or double a heavy mass.", "Values are capped at 50 mₑ. A heavier mass is only rough, and the interpolation's noise can make it far too light.", "These masses can depend strongly on the U, and with the same U two codes differed by a quarter in one of our tests. Real carriers in such a crystal may hop as small polarons, which are left out.", "The remaining notes are on the crystal's structure and ground state.", "In our tests on oxides, the gap in r²SCAN with a U missed measured ones by 0.5 eV on average, and was about as often too wide as too narrow.", "r²SCAN+U can choose the wrong magnetic order, or give one to a crystal that really has none."], "caution": "Some of these results are doubtful; see the notes after them.", "structure": {"cell": {"a": 4.686, "b": 5.701, "c": 9.683, "beta": 91.11}, "sites": [["Ni", "2e", 0.0668, 0.25, 0.2204], ["Co", "2e", 0.4326, 0.25, 0.7243], ["P", "2e", 0.6062, 0.25, 0.4041], ["P", "2e", 0.8932, 0.25, 0.911], ["O", "2e", 0.2115, 0.25, 0.8915], ["O", "2e", 0.2821, 0.25, 0.3836], ["O", "2e", 0.6666, 0.25, 0.558], ["O", "2e", 0.8249, 0.25, 0.0648], ["O", "4f", 0.2466, 0.5395, 0.6699], ["O", "4f", 0.2628, 0.542, 0.1642]], "relaxed_in": "r²SCAN+U (U = 2.4 eV on Ni and 2.3 eV on Co)", "starting_structure": "a calculated one from the Alexandria database"}, "values": {"electron_mass_mₑ": 2.2, "electron_masses_by_direction_mₑ": {"along b": 0.79, "at 24° from [101]": 8.9, "at 14° from [10−1]": "over 50"}, "electron_density_of_states_mass_mₑ": 4.3, "effective_density_of_conduction_states_at_300_K_per_cm3": 2.2e+20, "distance_to_the_next_conduction_band_of_its_spin_eV": 0.0, "hole_mass_mₑ": 12, "hole_masses_by_direction_mₑ": {"along b": 5.6, "at 20° from the normal to the ab plane": 20, "at 20° from a": 36}, "hole_density_of_states_mass_mₑ": 12, "effective_density_of_valence_states_at_300_K_per_cm3": 1e+21, "distance_to_the_next_valence_band_of_its_spin_eV": 0.0}, "ground_state": {"method": "r²SCAN+U", "program": "dft", "energy_above_hull_meV_per_atom": 103, "magnetic_order": "antiferromagnetic", "kind_of_order_is_decided_in_this_method": false}, "notes_on_the_results": {"notes": ["Electrons: 0.79 mₑ along b, 8.90 at 24° from [101] and 64 at 14° from [10−1], with a harmonic mean of 2.16. Their density-of-states mass, with all bands and valleys, is 4.31 mₑ. At the edge's own wavevector, the next band of its spin lies 0.08 eV higher. Among the states within 0.1 eV of the edge, that vertical distance falls to zero.", "The gap of these bands, 0.41 eV, is well under HSE06's, 1.63, but HSE06 can overstate the gaps of such compounds, so either may be the nearer.", "The real crystal may be a metal, without these band edges.", "The magnetic cell is twice as large as the crystal's primitive cell. That folds the bands, so the next band can be the same one, brought from another wavevector.", "The remaining notes are on the crystal's structure and ground state.", "Against the structure on which the magnetic orders were first compared, the lowest one's relaxation strains the crystal by up to 1.8% and shifts atoms by up to 0.10 Å."], "on_the_method": {"known_error": "We have no test on magnets or on bands as narrow as its holes', whose masses depend strongly on the functional and the U, and whose real carriers often hop as small polarons."}}, "run_times": {"this_property": ["r²SCAN+U single point with band energies, 7 runs (48 atoms, 96 k-points, spin-polarised): from 70 s (bands at 38 k-points) to 3.5 min (bands at 160 k-points) on 16 vCPUs (AMD EPYC), summing to 18 min.", "BoltzTraP2, band interpolation and Boltzmann transport (48 atoms, 24 bands, 507 irreducible k-points): 8 s on 4 vCPUs (AMD EPYC).", "Together these used 4.9 vCPU-hours."]}}